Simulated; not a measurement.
{"formula": "Pd2PtCu", "space_group": "Cmcm", "property": "plasma frequency and Fermi velocity", "method": {"name": "r²SCAN", "program": "The DFT code and BoltzTraP2 26.3.1", "known_error": "In our tests on 28 metals, its plasma frequencies missed the measured ones by 13% in the median and were mostly too high, most of all in the magnets Fe and FeSn, at 1.7 and 2.6 times the measured."}, "notes": ["BoltzTraP2 interpolated the bands from 5219 irreducible k-points. The sums over the Fermi surface are at 300 K, without spin–orbit coupling. The plasma frequency is Drude's, unscreened. All electrons are taken to have one mean free path λ, which isn't calculated. Correlations that make electrons heavier are left out.", "These are the figures of the magnetic order that is given, and can change much with that order."], "caution": "The crystal's structure or ground state is in some doubt; see the notes after the results.", "structure": {"cell": {"a": 7.595, "b": 7.775, "c": 3.868}, "sites": [["Pd", "8g", 0.241, 0.1237, 0.25], ["Pt", "4c", 0, 0.3755, 0.25], ["Cu", "4c", 0, 0.8702, 0.25]], "relaxed_in": "r²SCAN", "starting_structure": "a calculated one from the Alexandria database"}, "values": {"plasma_frequency_eV": 4.68, "rms_fermi_velocity_1e5_m_per_s": 3.11, "resistivity_times_mean_free_path_1e-16_ohm_m2": 8.71, "lowest_plasma_frequency_eV": 4.4, "highest_plasma_frequency_eV": 4.87, "resistivity_times_mean_free_path_along_best_axis_1e-16_ohm_m2": 7.4, "resistivity_times_mean_free_path_along_worst_axis_1e-16_ohm_m2": 10.3, "spin_polarisation_of_current_percent": 10}, "ground_state": {"method": "r²SCAN", "program": "dft", "energy_above_hull_meV_per_atom": 42, "magnetic_order": "ferromagnetic", "kind_of_order_is_decided_in_this_method": false}, "notes_on_the_results": {"notes": ["The plasma frequency is 4.87 eV along c, 4.76 along b and 4.40 along a, with a root mean square of 4.68.", "The resistivity times λ is 7.40 × 10⁻¹⁶ Ω m² along c, 8.94 along b and 10.3 along a, with a harmonic mean of 8.71.", "The mean plasma frequency is 3.48 eV for the majority spin and 3.14 eV for the minority spin, which add in squares. In these sums the two spins have 0.43 and 0.80 states per eV and atom, with root-mean-square velocities of 3.90 and 2.58 × 10⁵ m/s. With one relaxation time, the current's spin polarisation is 10%, in favour of the majority spin.", "The remaining notes are on the crystal's structure and ground state.", "The crystal lies 42 meV per atom above another structure of this formula, one from Alexandria in space group Cmmm.", "The magnetic order is undecided, since the lowest states are too close to rank with confidence. DFT often gives a metal weak moments that the real one lacks, so this one's may not be real."]}, "run_times": {"this_property": ["r²SCAN single point with band energies, 24 runs (8 atoms, 800 k-points, spin-polarised): from 17 s (bands at 388 k-points) to 85 s (bands at 320 k-points) on 16 vCPUs, summing to 17 min.", "BoltzTraP2, band interpolation and Boltzmann transport, 4 runs (8 atoms, 23 bands): from 26 s (124 irreducible k-points) to 48 s (1,944 irreducible k-points) on 4 vCPUs (AMD EPYC), summing to 2.4 min.", "BoltzTraP2, band interpolation and Boltzmann transport (8 atoms, 23 bands, 5,219 irreducible k-points): 1.7 min on 32 vCPUs (AMD EPYC).", "Together these used 5.6 vCPU-hours."]}}